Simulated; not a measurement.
{"step": "CCHCCH(O)CH2CH2CC* → CCCH2CH2CH(C)O* + CHC*", "face": "Ir(100)", "about": "Part of a network of reactions for the thermal atomic layer deposition of Ir on itself. The slab was cut from the crystal at rev-vdW-DF2's lattice (a = 3.859 Å), and is 7.7 Å thick, with its lowest 60% of atoms held. In rev-vdW-DF2 its surface energy is 22% above that of the lowest face that was tried, (111). In rev-vdW-DF2's tests of this slab with Cl, CO and an adatom, a finer k-mesh than the energies' moved an energy of adsorption by up to 0.009 eV (0.5%), a wider cell (where the site was the same) by 0.02 eV (0.9%), and more held layers by 0.06 eV (3.3%), where the percentages are of those energies' mean size. This face is as it was cut. A real clean Ir(100) takes on a denser, nearly hexagonal top layer, which many adsorbates undo, and which wasn't calculated.", "method": "Plane-wave PAW DFT in our DFT code. rev-vdW-DF2 made the structures and vibrations, from starts that learned potentials proposed, and r²SCAN+rVV10, optB88-vdW and RPBE are single points on those structures. optB88-vdW is close kin to rev-vdW-DF2, so their agreement shows little, and RPBE has no dispersion, so it binds large fragments too weakly. A star marks what is adsorbed. Each fragment is alone in its cell on a clean face, where a film that grows is crowded and rough. Energies are electronic, with no zero-point energy unless they say so. The slab is Ir80, with its lowest 48 atoms held, in a cell of 1.19 nm² by 25 Å, with a dipole correction. Its k-mesh is 2×2 shifted for structures and 3×3 shifted for energies, which are extrapolated from a Gaussian smearing of 0.2 eV. Each energy had a search for lower electronic states. rev-vdW-DF2's also tested for a magnet, and the other methods have spin only where it found one. Wavenumbers are with the slab held still, so by the reduced mass the stretch of a bond to one of its atoms is too low, by up to about half where that atom is much the lighter. Reactants and products are each at their lowest found, and apart, from runs that aren't among those timed here. Atoms count as bonded within 1.22 times the sum of their covalent radii plus 0.1 Å, and hollows of different stacking aren't told apart.", "search": "The learned potential PET-MAD began 18 scans and 40 guesses with the bonds half made, and refined the lowest, which it also tried at 24 other places. Another learned potential climbed from 32 copies of the lowest tops. DFT tried 4 of the lowest paths, and a lower one may exist. Moves between sites and conformers are taken to be faster than the step. One calculator jumped between all these structures, which is the likely cause of any warning on its trajectory's energy.", "known_errors": ["Against 15 barriers of small molecules on Ru, Rh, Ir and NiAl, derived from measurements (three are those of functionals that match molecular beams, one of them RPBE), the mean absolute error was 0.41 eV (46% of the mean size) in rev-vdW-DF2, 0.50 (55%) in r²SCAN+rVV10, 0.35 (39%) in optB88-vdW and 0.16 (18%) in RPBE. On average rev-vdW-DF2 put the 7 from the gas 0.56 eV (77%) too low, the 5 splittings on the surface 0.29 eV (31%) too low and the 3 recombinations 0.28 eV (22%) too high. In rev-vdW-DF2, 29 differences between them of over 0.2 eV (0.87 on average) were 58% off, and 86% had the right sign. So rev-vdW-DF2 missed our pass mark (0.2 eV and 25%, with differences under 50% off and 85% right in sign). RPBE met it. Trends between faces are barely tested. No measured case had a halogen, a precursor or a large ligand, or was on Mo or a silicide.", "A random 162 steps were searched again on PET-MAD alone, about three times as hard and from another seed. In rev-vdW-DF2 its top was over 0.1 eV lower (about 14% of a typical barrier) in 24, and that much higher in 11. Only 10 of the lower ones were converged saddles that lead to the products, and those were at most 0.5 eV lower.", "As a test of the program alone, VASP made r²SCAN+rVV10 single points on the same structures for 1099 steps of smaller fragments without spin. Its barriers differed from our DFT code's by a mean 0.004 eV (0.6% of their mean size), and by at most 0.03."], "outcome": "The top is a saddle that was converged on DFT's forces, with a negative curvature along its mode. DFT relaxations from its two sides gave the structures before and after it. Those could stop at 0.05 eV/Å, so either may be a shelf and no true minimum.", "top_above_the_reactants_eV": {"rev-vdW-DF2": 1.43, "r²SCAN+rVV10": 1.43, "optB88-vdW": 1.45, "RPBE": 1.43, "range": "0.02 eV, 1% of their mean size (0.02 eV without RPBE)"}, "reaction_energy_eV": {"rev-vdW-DF2": 0.02, "r²SCAN+rVV10": 0.06, "optB88-vdW": 0.09, "RPBE": -0.17, "range": "0.26 eV, of values near zero (0.07 eV without RPBE)", "signs": "differ, but only by RPBE's"}, "rates": {"about": "By transition-state theory, at kT/h over the highest in free energy of the top and the two sides, with no tunnelling, diffusion or count of equivalent paths. Where two fragments meet, a constant is per site, and is to be multiplied by both coverages. The adsorbate's atoms vibrate harmonically on a rigid slab, with imaginary modes and those under 50 cm⁻¹ raised to that, which understates the entropy of what is loosely bound.", "°C": [200, 300, 400], "forward": {"rev-vdW-DF2_zero_point_change_to_the_top_eV": -0.1, "rev-vdW-DF2_prefactor_over_the_top_at_300_°C_per_s": "1.2e+13", "log10_rate_constant_per_s": {"rev-vdW-DF2": [-1.2, 1.3, 3.2], "r²SCAN+rVV10": [-1.2, 1.3, 3.2], "optB88-vdW": [-1.5, 1.2, 3.0], "RPBE": [-1.2, 1.3, 3.2], "range": [0.3, 0.1, 0.2], "range_without_RPBE": [0.3, 0.1, 0.2]}}, "backward": {"rev-vdW-DF2_zero_point_change_to_the_top_eV": 0.02, "rev-vdW-DF2_prefactor_over_the_top_at_300_°C_per_s": "2.3e+12", "log10_rate_constant_per_s": {"rev-vdW-DF2": [-2.9, -0.2, 1.6], "r²SCAN+rVV10": [-2.5, 0.1, 1.9], "optB88-vdW": [-2.4, 0.2, 2.0], "RPBE": [-4.9, -1.9, 0.2], "range": [2.5, 2.1, 1.8], "range_without_RPBE": [0.5, 0.4, 0.4]}}}, "in_rev-vdW-DF2": {"apart": {"CCHCCH(O)CH2CH2CC*": "C to 3 Ir; C to 2 Ir (×3); O to 2 Ir; C to 1 Ir", "CHC*": "C to 2 Ir (×2)", "CCCH2CH2CH(C)O*": "C to 3 Ir; C to 2 Ir; C to 4 Ir; O to 1 Ir"}, "along_the_path": {"before": {"eV_against_the_top_on_the_structures_mesh": -1.44, "parting_C12–C13_Å": 1.43, "bonded": "C to 3 Ir; C to 2 Ir (×3); O to 2 Ir; C to 1 Ir"}, "top": {"eV_against_the_top_on_the_structures_mesh": 0.0, "parting_C12–C13_Å": 2.08, "bonded": "C to 3 Ir; C to 2 Ir (×4); O to 2 Ir"}, "after": {"eV_against_the_top_on_the_structures_mesh": -0.23, "parting_C12–C13_Å": 2.61, "bonded": "C to 3 Ir; C to 2 Ir (×4); O to 2 Ir"}}, "at_the_top": {"bonds_to_the_slab_Å": {"C1–Ir(s)": [2.04, 2.05, 2.42], "C2–Ir(s)": [2.1, 2.1], "O11–Ir(s)": [2.07, 2.16], "C12–Ir(s)": [1.93, 2.02], "C13–Ir(s)": [2.16, 2.23], "C15–Ir(s)": [1.89, 2.02]}, "own_bonds_Å": {"C1–C2": 1.42, "C2–C3": 1.51, "C3–C6": 1.55, "C6–C9": 1.54, "C9–O11": 1.45, "C9–C12": 1.52, "C13–C15": 1.4}, "bader_charge_e": -1.42, "bader_charges_e": {"C1": -0.32, "C2": -0.23, "C3": 0.07, "C6": 0.05, "C9": 0.46, "O11": -0.89, "C12": -0.28, "C13": -0.2, "C15": -0.31}, "work_function_eV": {"clean": 5.81, "with_it": 4.68}, "d_band_centre_of_the_bonded_atoms_when_clean_eV": -2.02, "largest_move_of_a_slab_atom_Å": 0.21, "wavenumbers_cm-1": "390i 148 180 212 251 260 315 332 346 371 396 419 461 498 510 520 540 546 564 696 752 768 819 828 903 964 1003 1011 1088 1173 1195 1234 1243 1267 1299 1309 1339 1400 1411 2910 2921 2941 2958 2985 3064", "structure_Å": "C1 0.00 0.00 1.20; C2 0.06 1.36 1.61; C3 -0.08 2.23 2.83; H4 0.51 1.78 3.66; H5 0.41 3.18 2.58; C6 -1.50 2.53 3.39; H7 -1.39 3.36 4.11; H8 -1.85 1.66 3.96; C9 -2.66 2.87 2.44; H10 -3.58 2.95 3.06; O11 -2.82 1.70 1.59; C12 -2.61 4.00 1.44; C13 -3.67 5.76 1.75; H14 -4.18 5.74 2.72; C15 -2.69 6.68 1.36; Ir(s) -1.35 -1.04 0.07; Ir(s) -1.30 1.67 0.05; Ir(s) 1.36 -1.03 0.09; Ir(s) 1.40 1.72 0.05; Ir(s) -4.21 1.66 0.05; Ir(s) -4.16 4.35 0.19; Ir(s) -1.30 4.37 0.08; Ir(s) -4.21 7.18 0.13; Ir(s) -1.32 7.13 0.14"}}, "run_times": ["a search for a fragment's poses with the learned potential PET-MAD (95 atoms): 821 s on 16 vCPUs (AMD EPYC).", "a search for a step's saddles with the learned potential PET-MAD (95 atoms): 1,249 s on 16 vCPUs (Intel Xeon).", "rev-vdW-DF2 search for a saddle and its ends in our DFT code, with the learned potential PET-MAD choosing the steps, 2 runs (95 atoms): 830 to 841 s each on 16 vCPUs (AMD EPYC, Intel Xeon).", "rev-vdW-DF2 relaxation of a slab in our DFT code (80 atoms): 58 s on 16 vCPUs (Intel Xeon).", "rev-vdW-DF2 single point on a slab in our DFT code, with a search for lower electronic states, 3 runs (80 to 95 atoms): 29 to 641 s each on 16 vCPUs (AMD EPYC, Intel Xeon).", "r²SCAN+rVV10 single point on a slab in our DFT code, with a search for lower electronic states, 2 runs (80 to 95 atoms): 193 to 702 s each on 16 vCPUs (AMD EPYC, Intel Xeon).", "optB88-vdW single point on a slab in our DFT code, with a search for lower electronic states, 2 runs (80 to 95 atoms): 49 to 91 s each on 16 vCPUs (AMD EPYC).", "RPBE single point on a slab in our DFT code, with a search for lower electronic states, 2 runs (80 to 95 atoms): 56 to 79 s each on 16 vCPUs (AMD EPYC, Intel Xeon).", "searches for saddles and their ends with a learned potential, and not DFT (95 atoms): 6 s on one shared H100.", "rev-vdW-DF2 force constants of an adsorbate by finite differences in our DFT code, 3 runs (95 atoms): 968 to 1,337 s each on 16 vCPUs (AMD EPYC, Intel Xeon)."]}